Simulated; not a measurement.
{"formula": "Hg2Cd2ZnSe5", "space_group": "I-4m2", "property": "band gap", "method": {"name": "HSE06, without phonons or spin–orbit coupling, but for the values that name the coupling", "program": "dft"}, "notes": ["The change that spin–orbit coupling makes to the gap is from HSE06 made self-consistent with it.", "In our tests on 16 gaps under 4 eV, HSE06 with the coupling was 0.2 eV narrower than measured on average, and it can be 1 eV narrower in an ionic crystal.", "The remaining notes are on the crystal's structure and ground state.", "The ground state's two gaps alone don't show whether spin–orbit coupling has inverted the bands."], "values": {"band_gap_eV": 0.78, "gap_type": "direct", "valence_top_at": "Γ", "conduction_bottom_at": "Γ", "least_direct_gap_eV": 0.78, "band_gap_with_spin_orbit_eV": 0.66, "least_direct_gap_with_spin_orbit_eV": 0.66}, "structure": {"cell": {"a": 4.239, "c": 30.427}, "sites": [["Hg", "4e", 0, 0, 0.1977], ["Cd", "4e", 0, 0, 0.406], ["Zn", "2a", 0, 0, 0], ["Se", "2c", 0, 0.5, 0.25], ["Se", "4f", 0, 0.5, 0.0424], ["Se", "4f", 0, 0.5, 0.6452]], "relaxed_in": "r²SCAN+rVV10", "starting_structure": "a calculated one, made by putting other elements into a structure from the Materials Project or the Crystallography Open Database and relaxing it with the learned potential PET-OMat"}, "ground_state": {"method": "r²SCAN+rVV10", "program": "dft", "energy_above_hull_meV_per_atom": 23, "band_gap_eV": 0.28, "band_gap_with_spin_orbit_eV": 0.19, "magnetic_order": "none"}, "notes_on_the_results": {"on_the_method": {"known_error": "In our tests on 27 semiconductors to which it gave under 1 eV, HSE06 missed the measured gap by 0.2 eV on average."}}, "run_times": {"this_property": ["HSE06 single point, 2 runs (10 atoms): 27 s (81 k-points) and 27 s (49 k-points) on 16 vCPUs (AMD EPYC).", "HSE06 single point with band energies, 2 runs (10 atoms, bands at 3 k-points): 88 s (49 k-points) and 97 s (81 k-points) on 16 vCPUs (Intel Xeon).", "HSE06+SOC single point (10 atoms, 49 k-points): 3.2 min on 16 vCPUs (AMD EPYC).", "HSE06+SOC single point with band energies (10 atoms, 49 k-points, bands at 3 k-points): 7.1 min on 32 vCPUs (Intel Xeon).", "Together these used 5.7 vCPU-hours."]}}